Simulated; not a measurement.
{"subject": "Diffusion of Mo in place of Si, with one Si vacancy, along the (011) twin boundary of NiSi (MnP type)", "series": ["Vacancies, alone or with a guest, diffusing along the (011) twin boundary of NiSi (MnP type), in which the moving element changes", "Diffusion of Mo in place of Si, with one Si vacancy, along grain boundaries of NiSi (MnP type), in which the boundary changes"], "method": "Plane-wave PAW r²SCAN, at a cutoff of 480 eV, with no spin–orbit coupling, zero-point energy, tunnelling or entropy. The periodic cell has 160 sites and one defect, 8.3 Å from its images. Its size is fixed, as are the atoms at its second boundary, 14.4 Å away. The perfect crystal's cell has 96 sites, and meshes that are about as dense. A learned potential proposed the defect's forms and the hops between them, some of several atoms at once, within about 4.5 Å of the boundary. An optimiser of ours then relaxed on r²SCAN's forces the forms that might be lowest, and the forms and saddles of the lowest routes, aiming at 0.03 eV/Å, on 6 k-points and with a Gaussian smearing of 0.25 eV. Those runs had no spin. It passed by those of the host's hops that the potential, corrected by the case's DFT results, put about 0.3 eV or more under their route's top. For some lesser hop it found only a path that stays under the route's top, and no saddle. Hops in which atoms pass from site to site in a ring round the cell, or that take an antisite about half its width from the rest of the defect, were left out. Each relaxed hop was traced from end to end, in steps that move no atom by more than about 1 Å, so a short one may have no points but its ends and its top. No frequencies were calculated. Each energy is a single point on 31 k-points, with a search for lower electronic states, extrapolated from a smearing of 0.15 eV. There the program solves a few k-points and interpolates to the rest, and the search's trials take a coarser mesh. The other methods are such single points on r²SCAN's deciding structures, on 31 k-points, scaled to their own volume of NiSi: PBEsol (360 eV, lengths × 0.9978) and RPBE (360 eV, lengths × 1.0162). Lengths, charges and moments are r²SCAN's. A route is a chain of hops that carries Mo on without end, at least partly along the named direction, and its migration barrier is its highest point over that defect's lowest form. A guest and its vacancy or extra atom travel together, within about half the cell's width, so routes on which they part are left out. Of the host's atoms only Si was sent from site to site, so forms and routes with antisites weren't sought, though any that turned up count. They could raise or lower the barrier. Each migration barrier counts from the lowest state in its own cell, so where the boundary binds the mover it can have a higher one than the crystal and still carry more.", "known_errors": "In random cases without a gap, a second search, twice as hard and on another potential, changed the easiest direction's value by 0.03 eV on average (2% of the mean value), and by over 0.1 eV in 4 of 32, and the other direction's by 0.02 eV on average (1% of the mean value), and by over 0.1 eV in 3 of 32. In tests, mostly of metals' grain boundaries, a new search in a cell of about twice the area changed the easiest direction's value by 0.15 eV on average (8% of the mean value), and by over 0.1 eV in 7 of 12, and the other direction's by 0.13 eV on average (6% of the mean value), and by over 0.1 eV in 3 of 11. One ordered boundary or interface at 0 K isn't a real one, which is more disordered and has many routes. ", "lab_check": "Too few measurements could be compared to pass or fail our migration barriers in conducting compounds. The mean error of r²SCAN was 1.56 eV for 3 loosely measured activation energies of guests in films of TiN (205% of their size, with all of ours too high). Such measurements disagree widely, and a film may have open gaps between its grains.", "clean_boundary": {"method": "r²SCAN", "crystal": "MnP type", "disorientation_deg": 62.13, "energy_J_m2": 0.279, "excess_volume_A": 0.04, "work_of_separation_J_m2": 3.16, "roomiest_hole_radius_A": 1.95, "roomiest_hole_radius_in_the_bulk_A": 1.93, "repeat_in_coincidence_cells": 1, "found_by": "A search of 854 trials on interatomic potentials, ranked by the learned PET-MAD, varied the grains' slide, the boundary's number of atoms and its repeat, at the crystal's composition. r²SCAN relaxed the lowest candidates, and this is the lowest of those that ended soundly, or the simplest that ties with it."}, "doubts": ["Some of these results are doubtful; see the notes after them."], "in_the_perfect_crystal": [{"defect": "Mo in place of Si, with one Si vacancy", "searched": {"PET-MAD": {"starts": 53, "forms": 38, "paths": 347}, "r²SCAN": {"forms": 7, "paths": 5, "further_tops_looked_at": 5}}, "forms": [{"form": "A", "Mo": {"neighbours_A": {"Si": [2.43, 2.56, 2.58, 2.8], "Ni": [2.48, 2.51, 2.65, 2.74, 2.83, 2.91, 2.93]}, "next_atom_beyond_those_A": 3.24, "Voronoi_volume_A3": 14.2, "from_the_nearest_Si_site_A": 0.76, "Bader_charge_e": 0.61}, "emptiest_Si_site_before_it_was_emptied": {"neighbours_A": {"Ni": [2.26, 2.31, 2.31, 2.36, 2.39, 2.39], "Si": [2.65, 2.65]}, "next_atom_beyond_those_A": 3.16, "Voronoi_volume_A3": 12.3}, "nearest_atom_to_that_site_now_A": 0.74, "Mo_to_that_A": 3.03, "host_atoms_well_off_their_sites": 1, "over_the_lowest_form_eV": {"r²SCAN": 0.0}}, {"form": "B", "Mo": {"neighbours_A": {"Si": [2.42, 2.56, 2.62, 2.64, 2.87], "Ni": [2.51, 2.58, 2.62, 2.8, 2.94, 2.95, 3.07]}, "next_atom_beyond_those_A": 3.16, "Voronoi_volume_A3": 14.2, "from_the_nearest_Si_site_A": 0.94, "Bader_charge_e": 0.55}, "emptiest_Si_site_before_it_was_emptied": {"neighbours_A": {"Ni": [2.26, 2.31, 2.31, 2.36, 2.39, 2.39], "Si": [2.65, 2.65]}, "next_atom_beyond_those_A": 3.16, "Voronoi_volume_A3": 12.3}, "nearest_atom_to_that_site_now_A": 1.46, "Mo_to_that_A": 3.68, "host_atoms_well_off_their_sites": 1, "over_the_lowest_form_eV": {"r²SCAN": 0.05}}, {"form": "C", "Mo": {"neighbours_A": {"Si": [2.41, 2.59, 2.76, 2.79], "Ni": [2.5, 2.52, 2.56, 2.84, 2.95, 3.06]}, "next_atom_beyond_those_A": 3.15, "Voronoi_volume_A3": 15.1, "from_the_nearest_Si_site_A": 1.03, "Bader_charge_e": 0.61, "moment_muB": 0.45}, "emptiest_Si_site_before_it_was_emptied": {"neighbours_A": {"Ni": [2.26, 2.31, 2.31, 2.36, 2.39, 2.39], "Si": [2.65, 2.65]}, "next_atom_beyond_those_A": 3.16, "Voronoi_volume_A3": 12.3}, "nearest_atom_to_that_site_now_A": 1.64, "Mo_to_that_A": 2.36, "host_atoms_well_off_their_sites": 1, "over_the_lowest_form_eV": {"r²SCAN": 0.28}}, {"form": "D", "Mo": {"neighbours_A": {"Ni": [2.31, 2.36, 2.42, 2.57, 2.61, 2.82], "Si": [2.57, 2.74]}, "next_atom_beyond_those_A": 3.08, "Voronoi_volume_A3": 14.8, "from_the_nearest_Si_site_A": 0.52, "Bader_charge_e": 0.77}, "emptiest_Si_site_before_it_was_emptied": {"neighbours_A": {"Ni": [2.26, 2.31, 2.31, 2.36, 2.39, 2.39], "Si": [2.65, 2.65]}, "next_atom_beyond_those_A": 3.16, "Voronoi_volume_A3": 12.3}, "nearest_atom_to_that_site_now_A": 2.19, "Mo_to_that_A": 2.19, "over_the_lowest_form_eV": {"r²SCAN": 0.44}}, {"form": "E", "Mo": {"neighbours_A": {"Si": [2.41, 2.57, 2.67, 2.76, 2.84], "Ni": [2.57, 2.58, 2.67, 2.85, 2.94, 3.05, 3.08, 3.1]}, "next_atom_beyond_those_A": 3.43, "Voronoi_volume_A3": 14.8, "from_the_nearest_Si_site_A": 1.03, "Bader_charge_e": 0.58}, "emptiest_Si_site_before_it_was_emptied": {"neighbours_A": {"Ni": [2.26, 2.31, 2.31, 2.36, 2.39, 2.39], "Si": [2.65, 2.65]}, "next_atom_beyond_those_A": 3.16, "Voronoi_volume_A3": 12.3}, "nearest_atom_to_that_site_now_A": 2.26, "Mo_to_that_A": 4.88, "host_atoms_well_off_their_sites": 1, "over_the_lowest_form_eV": {"r²SCAN": 0.7}}], "main_hops": [{"hop": 1, "between_forms": ["D", "D"], "atoms_that_move_A": [["Mo", 1.78]], "Mo_at_the_top": {"neighbours_A": {"Ni": [2.3, 2.3]}, "next_atom_beyond_those_A": 2.62, "Voronoi_volume_A3": 15.0, "Bader_charge_e": 0.74, "moment_muB": 1.01}, "top_over_its_two_ends_eV": {"r²SCAN": [0.01, 0.01]}, "top_over_the_lowest_form_eV": {"r²SCAN": 0.46}}, {"hop": 2, "between_forms": ["C", "E"], "atoms_that_move_A": [["Si", 2.18]], "Si_at_the_top": {"neighbours_A": {"Ni": [2.14, 2.15]}, "next_atom_beyond_those_A": 2.47, "Voronoi_volume_A3": 14.0, "Bader_charge_e": 0.66, "moment_muB": -0.0}, "top_over_its_two_ends_eV": {"r²SCAN": [1.04, 0.62]}, "top_over_the_lowest_form_eV": {"r²SCAN": 1.32}}], "lowest_route_in_any_direction": {"hops_in_a_repeat": 26, "repeat_A": 3.35, "highest_hop": 2, "migration_barrier_eV": {"r²SCAN": 1.32, "PBEsol": 1.37, "RPBE": 1.27}}}], "at_the_boundary": [{"defect": "Mo in place of Si, with one Si vacancy", "searched": {"PET-MAD": {"starts": 89, "forms": 195, "paths": 905}, "r²SCAN": {"forms": 50, "paths": 42, "further_tops_looked_at": 65}}, "forms": [{"form": "A", "Mo": {"height_A": 1.08, "neighbours_A": {"Si": [2.45, 2.6, 2.6, 2.61, 3.02, 3.11, 3.24], "Ni": [2.58, 2.59, 2.63, 2.88, 2.9, 2.92, 2.96, 3.26]}, "next_atom_beyond_those_A": 3.73, "Voronoi_volume_A3": 14.3, "from_the_nearest_Si_site_A": 1.05, "Bader_charge_e": 0.56}, "emptiest_Si_site_before_it_was_emptied": {"height_A": 1.96, "neighbours_A": {"Ni": [2.22, 2.24, 2.3, 2.34, 2.38, 2.52], "Si": [2.61, 2.69]}, "next_atom_beyond_those_A": 3.15, "Voronoi_volume_A3": 12.2}, "nearest_atom_to_that_site_now_A": 1.22, "Mo_to_that_A": 3.4, "host_atoms_well_off_their_sites": 1, "over_the_lowest_form_eV": {"r²SCAN": 0.0}}, {"form": "B", "Mo": {"height_A": 1.07, "neighbours_A": {"Si": [2.44, 2.54, 2.56, 2.63, 3.01, 3.11, 3.19], "Ni": [2.57, 2.61, 2.74, 2.91, 2.91, 2.92, 2.99, 3.22]}, "next_atom_beyond_those_A": 3.77, "Voronoi_volume_A3": 14.4, "from_the_nearest_Si_site_A": 1.06, "Bader_charge_e": 0.53}, "antisites": ["Ni on Si, 2.2 Å from the empty site"], "atoms_between_sites": ["Mo"], "element_of_the_empty_site": "Ni", "emptiest_Si_site_before_it_was_emptied": {"height_A": 1.96, "neighbours_A": {"Ni": [2.22, 2.24, 2.3, 2.34, 2.38, 2.52], "Si": [2.61, 2.69]}, "next_atom_beyond_those_A": 3.15, "Voronoi_volume_A3": 12.2}, "nearest_atom_to_that_site_now_A": 0.68, "Mo_to_that_A": 3.39, "host_atoms_well_off_their_sites": 1, "over_the_lowest_form_eV": {"r²SCAN": 0.04}}, {"form": "C", "Mo": {"height_A": 2.21, "neighbours_A": {"Ni": [2.39, 2.41, 2.5, 2.71, 2.73], "Si": [2.45, 2.57, 2.69, 2.7, 2.88]}, "next_atom_beyond_those_A": 3.19, "Voronoi_volume_A3": 13.7, "from_the_nearest_Si_site_A": 0.9, "Bader_charge_e": 0.6}, "emptiest_Si_site_before_it_was_emptied": {"height_A": 3.84, "neighbours_A": {"Ni": [2.26, 2.29, 2.31, 2.36, 2.38, 2.38], "Si": [2.65, 2.69]}, "next_atom_beyond_those_A": 3.14, "Voronoi_volume_A3": 12.4}, "nearest_atom_to_that_site_now_A": 1.25, "Mo_to_that_A": 3.73, "host_atoms_well_off_their_sites": 1, "over_the_lowest_form_eV": {"r²SCAN": 0.72}}, {"form": "D", "Mo": {"height_A": 1.13, "neighbours_A": {"Si": [2.46, 2.57, 2.58, 2.7, 2.98, 3.1], "Ni": [2.64, 2.66, 2.75, 2.75, 2.87, 3.0, 3.01]}, "next_atom_beyond_those_A": 3.15, "Voronoi_volume_A3": 14.6, "from_the_nearest_Si_site_A": 1.1, "Bader_charge_e": 0.57}, "emptiest_Si_site_before_it_was_emptied": {"height_A": 3.84, "neighbours_A": {"Ni": [2.26, 2.29, 2.31, 2.36, 2.38, 2.38], "Si": [2.65, 2.69]}, "next_atom_beyond_those_A": 3.14, "Voronoi_volume_A3": 12.4}, "nearest_atom_to_that_site_now_A": 2.01, "Mo_to_that_A": 4.42, "host_atoms_well_off_their_sites": 1, "over_the_lowest_form_eV": {"r²SCAN": 0.78}}, {"form": "E", "Mo": {"height_A": 3.02, "neighbours_A": {"Si": [2.41, 2.44, 2.54, 2.61], "Ni": [2.52, 2.58, 2.68, 2.92, 2.97, 3.03]}, "next_atom_beyond_those_A": 3.11, "Voronoi_volume_A3": 15.0, "from_the_nearest_Si_site_A": 1.15, "Bader_charge_e": 0.46}, "emptiest_Si_site_before_it_was_emptied": {"height_A": 1.96, "neighbours_A": {"Ni": [2.22, 2.24, 2.3, 2.34, 2.38, 2.52], "Si": [2.61, 2.69]}, "next_atom_beyond_those_A": 3.15, "Voronoi_volume_A3": 12.2}, "nearest_atom_to_that_site_now_A": 2.03, "Mo_to_that_A": 3.44, "host_atoms_well_off_their_sites": 1, "over_the_lowest_form_eV": {"r²SCAN": 1.16}}, {"form": "F", "Mo": {"height_A": 1.88, "neighbours_A": {"Si": [2.53, 2.55, 2.6, 2.81, 2.87, 3.07], "Ni": [2.55, 2.59, 2.61, 2.71, 2.87, 3.07, 3.15]}, "next_atom_beyond_those_A": 3.39, "Voronoi_volume_A3": 14.9, "from_the_nearest_Si_site_A": 1.08, "Bader_charge_e": 0.65}, "emptiest_Si_site_before_it_was_emptied": {"height_A": 0.95, "neighbours_A": {"Ni": [2.31, 2.32, 2.33, 2.34, 2.36, 2.38], "Si": [2.59, 2.61]}, "next_atom_beyond_those_A": 3.15, "Voronoi_volume_A3": 12.4}, "nearest_atom_to_that_site_now_A": 2.31, "Mo_to_that_A": 3.03, "host_atoms_well_off_their_sites": 2, "over_the_lowest_form_eV": {"r²SCAN": 1.32}}, {"form": "G", "Mo": {"height_A": 2.17, "neighbours_A": {"Si": [2.44, 2.48, 2.6, 2.72, 2.81, 2.81], "Ni": [2.65, 2.67, 2.77, 2.81, 2.88, 2.98]}, "next_atom_beyond_those_A": 3.3, "Voronoi_volume_A3": 15.1, "from_the_nearest_Si_site_A": 1.7, "Bader_charge_e": 0.57}, "emptiest_Si_site_before_it_was_emptied": {"height_A": 0.95, "neighbours_A": {"Ni": [2.31, 2.32, 2.33, 2.34, 2.36, 2.38], "Si": [2.59, 2.61]}, "next_atom_beyond_those_A": 3.15, "Voronoi_volume_A3": 12.4}, "nearest_atom_to_that_site_now_A": 1.73, "Mo_to_that_A": 4.11, "host_atoms_well_off_their_sites": 2, "over_the_lowest_form_eV": {"r²SCAN": 1.32}}, {"form": "H", "Mo": {"height_A": 3.94, "neighbours_A": {"Si": [2.4, 2.5, 2.53, 2.83], "Ni": [2.54, 2.56, 2.66, 2.92, 2.97, 3.0]}, "next_atom_beyond_those_A": 3.11, "Voronoi_volume_A3": 14.9, "from_the_nearest_Si_site_A": 1.39, "Bader_charge_e": 0.48}, "emptiest_Si_site_before_it_was_emptied": {"height_A": 1.96, "neighbours_A": {"Ni": [2.22, 2.24, 2.3, 2.34, 2.38, 2.52], "Si": [2.61, 2.69]}, "next_atom_beyond_those_A": 3.15, "Voronoi_volume_A3": 12.2}, "nearest_atom_to_that_site_now_A": 1.8, "Mo_to_that_A": 3.34, "host_atoms_well_off_their_sites": 2, "over_the_lowest_form_eV": {"r²SCAN": 1.64}}], "main_hops": [{"hop": 1, "between_forms": ["D", "C"], "atoms_that_move_A": [["Ni", 1.79], ["Mo", 1.11]], "Mo_at_the_top": {"height_A": 1.61, "neighbours_A": {"Ni": [2.47, 2.56, 2.57, 2.61, 2.71, 2.82, 2.9], "Si": [2.6, 2.79, 2.79, 2.8, 2.81, 2.85, 3.07]}, "next_atom_beyond_those_A": 3.36, "Voronoi_volume_A3": 13.8, "Bader_charge_e": 0.72, "moment_muB": 0.88}, "top_over_its_two_ends_eV": {"r²SCAN": [0.82, 0.89]}, "top_over_the_lowest_form_eV": {"r²SCAN": 1.61}}, {"hop": 2, "between_forms": ["one that isn't listed", "one that isn't listed"], "atoms_that_move_A": [["Si", 2.71]], "Si_at_the_top": {"height_A": 4.24, "neighbours_A": {"Ni": [2.15, 2.19, 2.34, 2.67], "Si": [2.33, 2.58], "Mo": [2.35]}, "next_atom_beyond_those_A": 3.0, "Voronoi_volume_A3": 12.6, "Bader_charge_e": 0.43}, "top_over_the_lowest_form_eV": {"r²SCAN": 1.65}}, {"hop": 3, "between_forms": ["one that isn't listed", "F"], "atoms_that_move_A": [["Si", 2.58], ["Ni", 1.07]], "Si_at_the_top": {"height_A": 2.08, "neighbours_A": {"Ni": [2.15, 2.19, 2.41, 2.42], "Si": [2.29, 2.42], "Mo": [2.41]}, "next_atom_beyond_those_A": 2.75, "Voronoi_volume_A3": 12.2, "Bader_charge_e": 0.3}, "top_over_the_lowest_form_eV": {"r²SCAN": 1.66}}, {"hop": 4, "between_forms": ["one that isn't listed", "one that isn't listed"], "atoms_that_move_A": [["Ni", 1.56], ["Si", 1.52], ["Mo", 1.28]], "Mo_at_the_top": {"height_A": 1.02, "neighbours_A": {"Si": [2.43], "Ni": [2.46, 2.51, 2.6]}, "next_atom_beyond_those_A": 2.87, "Voronoi_volume_A3": 16.2, "Bader_charge_e": 0.68, "moment_muB": 0.92}, "top_over_the_lowest_form_eV": {"r²SCAN": 1.66}}, {"hop": 5, "between_forms": ["one that isn't listed", "one that isn't listed"], "atoms_that_move_A": [["Si", 3.07]], "Si_at_the_top": {"height_A": 1.5, "neighbours_A": {"Ni": [2.14, 2.14, 2.28, 2.6], "Si": [2.49]}, "next_atom_beyond_those_A": 2.72, "Voronoi_volume_A3": 13.5, "Bader_charge_e": 0.59, "moment_muB": 0.0}, "top_over_the_lowest_form_eV": {"r²SCAN": 1.68}}, {"hop": 6, "between_forms": ["H", "one that isn't listed"], "atoms_that_move_A": [["Si", 1.76], ["Ni", 0.81]], "Si_at_the_top": {"height_A": 3.19, "neighbours_A": {"Ni": [2.18, 2.18, 2.27], "Si": [2.4], "Mo": [2.44]}, "next_atom_beyond_those_A": 2.69, "Voronoi_volume_A3": 14.0, "Bader_charge_e": 0.4}, "top_over_the_lowest_form_eV": {"r²SCAN": 1.72}}, {"hop": 7, "between_forms": ["G", "F"], "atoms_that_move_A": [["Si", 1.58], ["Si", 0.93]], "Si_at_the_top": {"height_A": 0.02, "neighbours_A": {"Ni": [2.14, 2.22, 2.28, 2.42], "Si": [2.47]}, "next_atom_beyond_those_A": 2.76, "Voronoi_volume_A3": 14.3, "Bader_charge_e": 0.57}, "top_over_its_two_ends_eV": {"r²SCAN": [0.4, 0.4]}, "top_over_the_lowest_form_eV": {"r²SCAN": 1.72}}, {"hop": 8, "between_forms": ["one that isn't listed", "E"], "atoms_that_move_A": [["Mo", 2.0], ["Ni", 1.74], ["Si", 0.85]], "Mo_at_the_top": {"height_A": 2.75, "neighbours_A": {"Ni": [2.24, 2.54, 2.83, 2.85], "Si": [2.4, 2.44, 2.45, 2.54]}, "next_atom_beyond_those_A": 3.25, "Voronoi_volume_A3": 14.9, "Bader_charge_e": 0.41}, "top_over_the_lowest_form_eV": {"r²SCAN": 1.79}}, {"hop": 9, "between_forms": ["E", "H"], "atoms_that_move_A": [["Si", 1.61], ["Mo", 1.13]], "Mo_at_the_top": {"height_A": 3.66, "neighbours_A": {"Si": [2.39, 2.45, 2.57, 3.0, 3.02], "Ni": [2.56, 2.58, 2.58, 2.81, 3.0]}, "next_atom_beyond_those_A": 3.16, "Voronoi_volume_A3": 15.1, "Bader_charge_e": 0.44}, "top_over_its_two_ends_eV": {"r²SCAN": [0.65, 0.17]}, "top_over_the_lowest_form_eV": {"r²SCAN": 1.81}}], "lowest_route_along_[100]": {"hops_in_a_repeat": 26, "repeat_A": {"[100]": 5.11, "[01-1]": 0.0}, "highest_hop": 7, "migration_barrier_eV": {"r²SCAN": 1.72, "PBEsol": 1.95, "RPBE": 1.65}}, "lowest_route_along_[01-1]": {"hops_in_a_repeat": 62, "repeat_A": {"[100]": 5.11, "[01-1]": 6.5}, "highest_hop": 9, "migration_barrier_eV": {"r²SCAN": 1.81, "PBEsol": 1.95, "RPBE": 1.69}}}], "result": {"in the perfect crystal": {"migration_barrier_eV": {"r²SCAN": 1.32, "PBEsol": 1.37, "RPBE": 1.27}}, "along [100]": {"migration_barrier_eV": {"r²SCAN": 1.72, "PBEsol": 1.95, "RPBE": 1.65}}, "along [01-1]": {"migration_barrier_eV": {"r²SCAN": 1.81, "PBEsol": 1.95, "RPBE": 1.69}}, "segregation_energy_eV_negative_if_bound": {"r²SCAN": -0.63, "PBEsol": -0.66, "RPBE": -0.53}, "easiest_top_over_the_lowest_state_in_the_perfect_crystal_eV": {"r²SCAN": 1.09, "PBEsol": 1.29, "RPBE": 1.12}, "easiest_direction_less_the_perfect_crystal_eV": {"r²SCAN": 0.4, "PBEsol": 0.57, "RPBE": 0.38}, "agreement": "The methods agree on the sign. In r²SCAN, PBEsol and RPBE the migration barrier is higher along the boundary. They span 0.19 eV, or 33% of the largest.", "with_the_segregation_energy_counted": {"about": "That difference plus the segregation energy is the change in the activation energy of the flux that this defect carries, while it's dilute and in equilibrium with the perfect crystal. A strongly bound one soon fills its sites, and then gains less. Another defect may carry more.", "easiest_direction_less_the_perfect_crystal_eV": {"r²SCAN": -0.23, "PBEsol": -0.08, "RPBE": -0.16}, "agreement": "The methods agree on the sign. In r²SCAN, PBEsol and RPBE that flux has a lower activation energy along the boundary. They span 0.15 eV, or 65% of the largest."}, "log10_rates": {"about": "The common logarithm of (kT/h) exp(−E/kT), per second, with that migration barrier as E. The prefactor is assumed, and entropies and correlation are left out, so it may be off by a few powers of ten. It's for a defect that is already there.", "at_100_C": {"easiest direction": {"r²SCAN": -10.3, "PBEsol": -13.4, "RPBE": -9.4, "spread": 4.0}, "perfect crystal": {"r²SCAN": -4.9, "PBEsol": -5.6, "RPBE": -4.3, "spread": 1.3}}, "at_400_C": {"easiest direction": {"r²SCAN": 0.3, "PBEsol": -1.5, "RPBE": 0.8, "spread": 2.3}, "perfect crystal": {"r²SCAN": 3.3, "PBEsol": 2.9, "RPBE": 3.6, "spread": 0.7}}}}, "structures": {"of": "Mo in place of Si, with one Si vacancy, at the boundary, relaxed in r²SCAN", "cell_A": [[5.111, 6.4961, 0.0], [-5.111, 6.4961, 0.0], [0.0, 0.0, 28.746]], "boundary_at_z_A": 14.37, "symbols": "Ni Ni Ni Ni Ni Ni Ni Ni Si Si Si Si Si Si Si Si Si Si Si Si Si Si Si Si Ni Ni Ni Ni Ni Ni Ni Ni Ni Ni Ni Ni Ni Ni Ni Ni Ni Ni Ni Ni Ni Ni Ni Ni Ni Ni Ni Ni Ni Ni Ni Ni Ni Ni Ni Ni Ni Ni Ni Ni Ni Ni Ni Ni Ni Ni Ni Ni Ni Ni Ni Ni Ni Ni Ni Ni Ni Ni Ni Ni Ni Ni Ni Ni Ni Ni Ni Ni Ni Ni Ni Ni Si Si Si Si Si Si Si Si Si Si Si Si Si Si Si Si Si Si Si Si Si Si Si Si Si Si Si Si Si Si Si Si Si Si Si Si Si Si Si Si Si Si Si Si Si Si Si Si Si Si Si Si Si Si Si Si Si Si Si Si Si Si Mo", "lowest_form_A": [[1.28, 5.98, 0.0], [3.83, 2.73, 0.0], [3.83, 5.33, 0.0], [1.28, 2.09, 0.0], [1.28, 12.48, 0.0], [3.83, 9.23, 0.0], [3.83, 11.83, 0.0], [1.28, 8.58, 0.0], [4.71, 0.76, 0.95], [0.4, 4.01, 0.95], [2.26, 5.54, 1.96], [2.85, 2.29, 1.96], [4.82, 2.29, 26.79], [0.29, 5.54, 26.79], [2.96, 0.76, 27.8], [2.15, 4.01, 27.8], [4.71, 7.26, 0.95], [0.4, 10.51, 0.95], [2.26, 12.04, 1.96], [2.85, 8.79, 1.96], [4.82, 8.79, 26.79], [0.29, 12.04, 26.79], [2.96, 7.26, 27.8], [2.15, 10.51, 27.8], [1.23, 0.96, 2.7], [3.9, 4.21, 2.7], [3.8, 0.41, 3.08], [1.33, 3.66, 3.08], [3.9, 5.92, 5.62], [1.27, 2.68, 5.61], [3.83, 2.09, 5.94], [1.35, 5.34, 5.94], [1.28, 4.36, 8.47], [3.93, 1.09, 8.49], [1.37, 0.52, 8.81], [3.83, 3.78, 8.84], [1.31, 6.06, 11.32], [3.92, 2.78, 11.31], [3.81, 5.52, 11.67], [1.45, 2.12, 11.56], [3.86, 0.52, 14.43], [2.16, 3.36, 15.46], [1.23, 1.2, 14.24], [3.89, 4.47, 14.1], [3.75, 5.54, 16.94], [1.08, 2.19, 17.28], [1.23, 6.14, 17.37], [3.69, 2.87, 17.46], [1.19, 0.6, 19.91], [3.83, 3.85, 19.95], [1.27, 4.45, 20.28], [3.77, 1.18, 20.27], [3.84, 2.14, 22.79], [1.2, 5.39, 22.8], [3.77, 5.97, 23.14], [1.28, 2.72, 23.14], [3.86, 0.42, 25.67], [1.23, 3.67, 25.67], [1.33, 0.97, 26.05], [3.77, 4.22, 26.05], [1.23, 7.46, 2.7], [3.9, 10.71, 2.7], [3.81, 6.91, 3.08], [1.32, 10.16, 3.08], [3.9, 12.42, 5.61], [1.26, 9.18, 5.61], [3.82, 8.59, 5.95], [1.34, 11.84, 5.96], [1.29, 10.86, 8.51], [3.91, 7.61, 8.45], [1.35, 7.02, 8.8], [3.85, 10.26, 8.8], [1.3, 12.51, 11.29], [4.0, 9.31, 11.35], [3.93, 11.94, 11.85], [1.41, 8.76, 11.74], [3.84, 7.09, 14.39], [1.25, 10.3, 14.38], [1.29, 7.77, 14.46], [3.7, 10.99, 14.55], [3.88, 12.14, 16.96], [1.17, 8.86, 16.98], [1.27, 12.59, 17.44], [3.75, 9.37, 17.4], [1.2, 7.09, 19.94], [3.83, 10.34, 19.91], [1.27, 10.94, 20.23], [3.73, 7.65, 20.26], [3.84, 8.63, 22.8], [1.21, 11.89, 22.78], [3.76, 12.46, 23.13], [1.29, 9.22, 23.14], [3.86, 6.92, 25.67], [1.23, 10.17, 25.67], [1.33, 7.46, 26.05], [3.77, 10.71, 26.05], [0.36, 5.59, 3.86], [4.78, 2.34, 3.85], [2.95, 3.98, 4.81], [2.21, 0.73, 4.81], [4.79, 4.04, 6.75], [0.4, 0.8, 6.73], [2.95, 5.65, 7.7], [2.25, 2.41, 7.7], [4.77, 5.73, 9.6], [0.41, 2.47, 9.58], [2.17, 4.09, 10.62], [3.03, 0.77, 10.58], [4.9, 0.92, 12.49], [2.18, 5.91, 13.42], [2.94, 2.48, 13.39], [0.5, 5.61, 15.24], [4.58, 2.64, 15.34], [2.7, 1.07, 16.3], [4.73, 0.98, 18.16], [0.35, 4.2, 18.12], [2.14, 2.57, 19.2], [2.82, 5.74, 19.04], [0.3, 2.48, 21.05], [4.71, 5.73, 21.04], [2.16, 0.85, 21.99], [2.88, 4.09, 22.02], [0.35, 0.77, 23.94], [4.72, 4.02, 23.94], [2.89, 2.35, 24.88], [2.19, 5.6, 24.89], [0.36, 12.08, 3.87], [4.78, 8.84, 3.86], [2.94, 10.48, 4.81], [2.21, 7.23, 4.81], [4.79, 10.53, 6.72], [0.39, 7.28, 6.73], [2.97, 12.15, 7.71], [2.22, 8.91, 7.7], [4.82, 12.16, 9.69], [0.43, 8.97, 9.63], [2.33, 10.61, 10.6], [2.94, 7.4, 10.56], [0.35, 10.68, 12.36], [4.86, 7.46, 12.41], [2.17, 12.25, 13.43], [3.07, 9.12, 13.45], [0.34, 12.27, 15.3], [4.9, 9.14, 15.34], [2.79, 7.49, 16.31], [2.21, 10.78, 16.36], [4.62, 7.34, 18.17], [0.24, 10.69, 18.15], [2.14, 9.04, 19.1], [2.91, 12.3, 19.09], [0.34, 8.99, 21.04], [4.7, 12.22, 21.04], [2.16, 7.33, 22.02], [2.88, 10.58, 21.99], [0.34, 7.27, 23.94], [4.72, 10.52, 23.94], [2.89, 8.85, 24.89], [2.19, 12.09, 24.88], [0.78, 3.91, 13.29]], "top_of_the_easiest_route_A": [[1.28, 5.98, 0.0], [3.83, 2.73, 0.0], [3.83, 5.33, 0.0], [1.28, 2.09, 0.0], [1.28, 12.48, 0.0], [3.83, 9.23, 0.0], [3.83, 11.83, 0.0], [1.28, 8.58, 0.0], [4.71, 0.76, 0.95], [0.4, 4.01, 0.95], [2.26, 5.54, 1.96], [2.85, 2.29, 1.96], [4.82, 2.29, 26.79], [0.29, 5.54, 26.79], [2.96, 0.76, 27.8], [2.15, 4.01, 27.8], [4.71, 7.26, 0.95], [0.4, 10.51, 0.95], [2.26, 12.04, 1.96], [2.85, 8.79, 1.96], [4.82, 8.79, 26.79], [0.29, 12.04, 26.79], [2.96, 7.26, 27.8], [2.15, 10.51, 27.8], [1.22, 0.96, 2.7], [3.9, 4.21, 2.69], [3.8, 0.41, 3.08], [1.32, 3.66, 3.08], [3.89, 5.92, 5.61], [1.26, 2.7, 5.62], [3.83, 2.09, 5.94], [1.35, 5.34, 5.93], [1.32, 4.32, 8.4], [3.9, 1.12, 8.53], [1.28, 0.54, 8.76], [3.82, 3.77, 8.86], [1.39, 6.17, 11.32], [3.84, 2.8, 11.37], [3.78, 5.46, 11.78], [1.23, 2.45, 11.89], [3.8, 0.4, 14.37], [1.13, 3.66, 14.3], [1.22, 1.0, 14.15], [3.75, 4.29, 14.42], [3.82, 5.53, 16.97], [1.18, 2.26, 17.11], [1.3, 6.08, 17.4], [3.74, 2.8, 17.41], [1.19, 0.58, 19.94], [3.83, 3.82, 19.95], [1.29, 4.42, 20.26], [3.77, 1.18, 20.28], [3.85, 2.13, 22.8], [1.22, 5.38, 22.8], [3.78, 5.96, 23.15], [1.29, 2.71, 23.14], [3.86, 0.42, 25.67], [1.23, 3.67, 25.67], [1.33, 0.97, 26.05], [3.77, 4.22, 26.05], [1.22, 7.46, 2.7], [3.9, 10.7, 2.69], [3.8, 6.91, 3.07], [1.32, 10.16, 3.08], [3.9, 12.43, 5.6], [1.26, 9.17, 5.6], [3.8, 8.6, 5.95], [1.33, 11.84, 5.93], [1.25, 10.84, 8.55], [3.9, 7.6, 8.47], [1.36, 7.03, 8.8], [3.85, 10.22, 8.77], [1.15, 12.55, 11.5], [3.93, 9.24, 11.32], [2.96, 12.21, 9.89], [1.33, 8.69, 11.76], [3.76, 6.74, 14.32], [1.29, 10.13, 14.52], [1.26, 7.54, 14.44], [3.74, 10.85, 14.9], [3.85, 12.05, 17.11], [1.17, 8.77, 17.02], [1.23, 12.6, 17.47], [3.74, 9.37, 17.31], [1.22, 7.08, 19.93], [3.84, 10.34, 19.94], [1.28, 10.91, 20.27], [3.76, 7.66, 20.25], [3.85, 8.63, 22.8], [1.22, 11.88, 22.79], [3.78, 12.46, 23.14], [1.3, 9.21, 23.14], [3.86, 6.92, 25.67], [1.23, 10.16, 25.67], [1.33, 7.46, 26.05], [3.77, 10.71, 26.06], [0.36, 5.59, 3.85], [4.78, 2.34, 3.85], [2.95, 3.98, 4.81], [2.2, 0.74, 4.8], [4.8, 4.02, 6.77], [0.38, 0.8, 6.69], [2.97, 5.66, 7.69], [2.26, 2.38, 7.68], [4.76, 5.71, 9.67], [0.4, 2.49, 9.66], [2.17, 4.18, 10.61], [2.57, 1.2, 10.6], [4.81, 0.85, 12.41], [1.98, 5.58, 13.39], [2.91, 2.4, 13.47], [0.38, 5.66, 15.33], [4.67, 2.36, 15.3], [2.72, 0.91, 16.26], [2.19, 4.13, 16.27], [4.74, 0.9, 18.19], [0.31, 4.14, 18.16], [2.15, 2.52, 19.14], [2.9, 5.77, 19.1], [0.33, 2.47, 21.05], [4.71, 5.71, 21.05], [2.17, 0.83, 22.02], [2.89, 4.08, 22.03], [0.35, 0.76, 23.94], [4.73, 4.01, 23.94], [2.89, 2.35, 24.89], [2.2, 5.6, 24.89], [0.35, 12.09, 3.85], [4.78, 8.84, 3.86], [2.94, 10.48, 4.8], [2.2, 7.22, 4.81], [4.77, 10.55, 6.72], [0.37, 7.28, 6.76], [2.92, 12.15, 7.64], [2.21, 8.93, 7.71], [5.08, 12.04, 9.76], [0.41, 8.96, 9.67], [2.97, 7.41, 10.54], [0.25, 10.56, 12.59], [4.7, 7.42, 12.39], [2.26, 11.95, 13.45], [2.2, 10.53, 10.94], [0.39, 12.15, 15.29], [4.36, 8.88, 14.36], [2.84, 7.5, 16.21], [2.13, 10.75, 16.48], [4.66, 7.45, 18.13], [0.25, 10.65, 18.2], [2.19, 9.02, 19.09], [2.88, 12.29, 19.17], [0.35, 8.96, 21.05], [4.73, 12.22, 21.05], [2.18, 7.32, 22.02], [2.9, 10.58, 22.02], [0.35, 7.26, 23.94], [4.73, 10.51, 23.95], [2.89, 8.85, 24.89], [2.2, 12.09, 24.89], [-0.6, 4.85, 12.46]]}, "notes_on_the_results": {"doubts": ["For Mo in place of Si, with one Si vacancy, at the boundary: in this narrow cell it can travel through its periodic image, by a closed row of displaced atoms or by leaving a part of itself behind, which is no lone defect's route. Such forms, and the hops whose proposed paths do so, were set aside. ", "For Mo in place of Si, with one Si vacancy, at the boundary: its route along [100] passes a form with an atom on another element's site, and such routes weren't sought systematically.", "For Mo in place of Si, with one Si vacancy, at the boundary: its route along [01-1] passes a form with an atom on another element's site, and such routes weren't sought systematically."]}, "run_times": ["search for forms and paths on the learned potential PET-MAD, 2 runs (159 atoms): 1,649 to 6,218 s each on 16 vCPUs (AMD EPYC, Intel Xeon).", "r²SCAN relaxations of forms, paths and saddles in the DFT code, 36 runs (159 atoms): 13 to 244 s each on one H100.", "force constants on the learned potential PET-MAD, from which DFT's optimiser starts, 28 runs (159 atoms): 41 to 347 s each on 8 vCPUs (AMD EPYC, Intel Xeon).", "search for forms and paths on the learned potential PET-MAD, 27 runs (95 to 159 atoms): 2 to 1,215 s each on 8 vCPUs (AMD EPYC, Intel Xeon).", "r²SCAN single point, with a search for lower electronic states, in the DFT code, 19 runs (95 to 159 atoms): 36 to 94 s each on one H100.", "PBEsol stresses of the perfect crystal, for its lattice, in the DFT code (8 atoms): 54 s on 16 vCPUs (AMD EPYC).", "PBEsol single point, with a search for lower electronic states, in the DFT code, 6 runs (159 atoms): 23 to 39 s each on one H100.", "RPBE stresses of the perfect crystal, for its lattice, in the DFT code (8 atoms): 49 s on 16 vCPUs (AMD EPYC).", "RPBE single point, with a search for lower electronic states, in the DFT code, 7 runs (159 to 160 atoms): 20 to 32 s each on one H100.", "r²SCAN single point, with a search for lower electronic states, in the DFT code (160 atoms): 42 s on one H200.", "PBEsol single point, with a search for lower electronic states, in the DFT code (160 atoms): 29 s on one H200.", "r²SCAN relaxations of forms, paths and saddles in the DFT code, 14 runs (95 atoms): 77 to 1,168 s each on 8 vCPUs (AMD EPYC 9755).", "r²SCAN single point, with a search for lower electronic states, in the DFT code, 6 runs (95 to 96 atoms): 413 to 1,126 s each on 8 vCPUs (AMD EPYC, AMD EPYC 9755).", "r²SCAN single point, with a search for lower electronic states, in the DFT code, in which at least one calculation stopped for want of memory, 2 runs (95 atoms): 877 to 945 s each on 8 vCPUs (AMD EPYC 9755).", "PBEsol single point, with a search for lower electronic states, in the DFT code, 4 runs (95 to 96 atoms): 172 to 297 s each on 8 vCPUs (AMD EPYC, AMD EPYC 9755).", "RPBE single point, with a search for lower electronic states, in the DFT code, 4 runs (95 to 96 atoms): 156 to 502 s each on 8 vCPUs (AMD EPYC, AMD EPYC 9755)."]}